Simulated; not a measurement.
{"formula": "Ca8Zn2Ga", "space_group": "C2/m", "property": "electric field gradients and quadrupole couplings", "method": {"name": "r²SCAN", "program": "dft", "known_error": "In our tests on 74 crystals, none a known magnet or with a U, 83 quadrupole couplings lay typically 10% from the measured ones, but small ones can be far off, and in four salts with nearly degenerate d orbitals Fe's Mössbauer splittings were mostly 1.6 to 3 times too large."}, "notes": ["The gradients are for atoms at rest. Vzz is the tensor's principal value of largest size. A coupling is the size of eQVzz/h, for the isotope's tabulated quadrupole moment Q (Stone, IAEA, INDC(NDS)-0833, 2021). A site's number counts its element's sites in the structure's order.", "The gradients are those of the magnetic state, whose order, uneven filling of the orbitals or slight distortion can give a site a gradient or an asymmetry that the structure's symmetry forbids. Where it makes a site's atoms differ, the largest is given. An NQR line leaves out the hyperfine field of that order, which would split it."], "caution": "Some of these results are doubtful; see the notes after them.", "structure": {"cell": {"a": 18.753, "b": 5.331, "c": 7.34, "beta": 108.38}, "sites": [["Ca", "4i", 0.094, 0, 0.444], ["Ca", "4i", 0.1674, 0, 0.9668], ["Ca", "4i", 0.2962, 0, 0.6846], ["Ca", "4i", 0.4684, 0, 0.2042], ["Zn", "4i", 0.318, 0, 0.2935], ["Ga", "2a", 0, 0, 0]], "relaxed_in": "r²SCAN", "starting_structure": "a calculated one from the Alexandria database"}, "values": {"sites": {"Ca1": {"Vzz_1e21_V_per_m2": 1.91, "asymmetry": 0.94, "isotope": "43Ca", "quadrupole_coupling_size_MHz": 1.89, "highest_NQR_line_MHz": 0.365}, "Ca2": {"Vzz_1e21_V_per_m2": -0.96, "asymmetry": 0.28, "isotope": "43Ca", "quadrupole_coupling_size_MHz": 0.946, "highest_NQR_line_MHz": 0.201}, "Ca3": {"Vzz_1e21_V_per_m2": -0.51, "asymmetry": 0.95, "isotope": "43Ca", "quadrupole_coupling_size_MHz": 0.501, "highest_NQR_line_MHz": 0.097}, "Ca4": {"Vzz_1e21_V_per_m2": 1.59, "asymmetry": 0.1, "isotope": "43Ca", "quadrupole_coupling_size_MHz": 1.57, "highest_NQR_line_MHz": 0.335}, "Zn": {"Vzz_1e21_V_per_m2": -2.4, "asymmetry": 0.41, "isotope": "67Zn", "quadrupole_coupling_size_MHz": 7.09, "highest_NQR_line_MHz": 2.06}, "Ga": {"Vzz_1e21_V_per_m2": 2.98, "asymmetry": 0.56, "Vzz_axis": "at 43° to its shortest bond (to Ca)", "isotope": "69Ga", "quadrupole_coupling_size_MHz": 12.3, "highest_NQR_line_MHz": 6.48}}}, "ground_state": {"method": "r²SCAN", "program": "dft", "energy_above_hull_meV_per_atom": 27, "magnetic_order": "ferromagnetic"}, "notes_on_the_results": {"notes": ["By Löwdin's projections, Ga's p orbital along the axis of Vzz holds 1.00 electrons, and the two across it 1.05 each on average. These counts move charge from anions to cations, so they compare only between sites with like neighbours, and to about 0.03 electron. In our tests an imbalance of under 0.2 electron followed the gradient poorly.", "At Ca1, Ca2, Ca3, Ca4 and Zn, a coarser mesh of k-points may change the gradient by up to a quarter, or by 0.04 × 10²¹ V/m² where it is small.", "Where the asymmetry is near 1, Vzz's sign and axis say little.", "The remaining notes are on the crystal's structure and ground state.", "DFT often gives a metal weak moments that the real one lacks, so this one's may not be real."]}, "run_times": {"this_property": ["r²SCAN single point with electric field gradients, 2 runs (11 atoms, spin-polarised): 54 s (288 k-points) and 2.2 min (576 k-points) on 16 vCPUs (AMD EPYC).", "r²SCAN single point (11 atoms, 288 k-points, spin-polarised): 75 s on 16 vCPUs (AMD EPYC).", "Together these used 69 vCPU-minutes."]}}